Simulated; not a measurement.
{"formula": "LiAgUCl6", "space_group": "P-31c", "property": "band gap", "method": {"name": "HSE06, without phonons or spin–orbit coupling", "program": "dft", "known_error": "We have no test on such magnets, and in our tests on four magnetic dioxides of actinides HSE06 missed the measured gap by 0.3 eV on average."}, "notes": ["The least direct gap is taken within one spin.", "HSE06's band edges were sought on its k-mesh, at points where the ground state's bands lie at or near their edges, and where its own levels pointed to a narrower gap. So a place that symmetry doesn't fix is usually taken from those bands, and is only rough.", "Spin–orbit coupling, which is left out, splits a partly filled f shell, and may change this gap markedly.", "Coordinates of k are in the reciprocal axes of the conventional cell.", "The remaining notes are on the crystal's structure and ground state.", "The ground state's moments on uranium are the spins alone, without the orbital moments that spin–orbit coupling brings. The real moments on uranium, and their order, may be quite different, or they may vanish.", "r²SCAN+U can choose the wrong magnetic order, or give one to a crystal that really has none."], "caution": "The crystal's structure or ground state is in some doubt; see the notes after the results.", "structure": {"cell": {"a": 6.586, "c": 12.172}, "sites": [["Li", "2c", "1/3", "2/3", 0.25], ["Ag", "2b", 0, 0, 0], ["U", "2d", "2/3", "1/3", 0.25], ["Cl", "12i", 0.0059, 0.35, 0.1279]], "relaxed_in": "r²SCAN+U (U = 1 eV on uranium)", "starting_structure": "a calculated one from the Alexandria database"}, "values": {"band_gap_eV": 3.07, "gap_type": "indirect, but nearly direct", "valence_top_at": "M", "conduction_bottom_at": "near k = (0.33, 0.33, 0.33)", "least_direct_gap_eV": 3.09, "least_direct_gap_at": "M", "band_gap_with_spin_orbit_eV": null, "sizes_of_the_largest_moments_within_atomic_spheres_μB": {"U": 1.88}}, "ground_state": {"method": "r²SCAN+U", "program": "dft", "energy_above_hull_meV_per_atom": 4, "band_gap_eV": 1.68, "band_gap_with_spin_orbit_eV": 1.39, "magnetic_order": "ferromagnetic", "kind_of_order_is_decided_in_this_method": false}, "notes_on_the_results": {"notes": ["Both edges belong to the majority spin.", "HSE06 with spin–orbit coupling isn't set up here for magnets. The change that the coupling makes in r²SCAN+U would leave a gap of 2.79 eV, but what it does to this partly filled shell there needn't hold in HSE06.", "The remaining notes are on the crystal's structure and ground state.", "The magnetic order is undecided, since the lowest states are too close to rank with confidence.", "The gap depends on the order: in r²SCAN+U and on the same k-points, another state, with opposed spins and no net moment, has a gap that is 0.08 eV wider."]}, "run_times": {"this_property": ["HSE06 single point with band energies (18 atoms, 32 k-points, bands at 1 k-point, spin-polarised): 3.6 min on 16 vCPUs (Intel Xeon).", "HSE06 single point with band energies (18 atoms, 32 k-points, bands at 1 k-point, spin-polarised): 2.3 min on 32 vCPUs (Intel Xeon).", "PBEsol+U single point, 2 runs (18 atoms, 12 k-points, spin-polarised): 17 to 22 s each on 4 vCPUs (Intel Xeon).", "PBEsol+U search for the lowest filling of the orbitals (18 atoms, 12 k-points, spin-polarised, light settings): 61 s on 4 vCPUs (Intel Xeon).", "Together these used 2.3 vCPU-hours."]}}